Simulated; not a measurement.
{"formula": "C14H11NO", "space_group": "P-1", "property": "effective masses", "method": {"name": "r²SCAN+rVV10 without spin–orbit coupling or phonons, as the bare bands' conductivity masses, averaged over each edge's carriers at 300 K", "program": "The DFT code and BoltzTraP2 26.3.1"}, "notes": ["A carrier's mass is the harmonic mean over directions.", "The distance to the next band is the least at one k-point, among the states within 0.1 eV of the edge.", "Values are capped at 50 mₑ. A heavier mass is only rough, and the interpolation's noise can make it far too light.", "Coordinates of k are in the reciprocal axes of the conventional cell.", "The remaining notes are on the crystal's structure and ground state.", "In a crystal of molecules, the gap in r²SCAN+rVV10 was typically 35 to 45% narrower than by G₀W₀ in our tests."], "structure": {"cell": {"a": 5.619, "b": 8.442, "c": 10.959, "alpha": 77.21, "beta": 86.46, "gamma": 79.03}, "sites": [["C", "2i", 0.0863, 0.2424, 0.0075], ["C", "2i", 0.1, 0.0386, 0.203], ["C", "2i", 0.0968, 0.4664, 0.2966], ["C", "2i", 0.1126, 0.7462, 0.3118], ["C", "2i", 0.115, 0.2441, 0.6286], ["C", "2i", 0.1289, 0.523, 0.6427], ["C", "2i", 0.1358, 0.8877, 0.7674], ["C", "2i", 0.147, 0.6844, 0.9623], ["C", "2i", 0.2077, 0.1061, 0.0902], ["C", "2i", 0.2162, 0.6001, 0.2752], ["C", "2i", 0.2375, 0.8925, 0.2913], ["C", "2i", 0.2335, 0.3791, 0.6045], ["C", "2i", 0.2557, 0.7485, 0.8502], ["C", "2i", 0.2665, 0.9419, 0.6482], ["H", "2i", 0.1726, 0.2929, 0.9199], ["H", "2i", 0.1808, 0.3529, 0.2685], ["H", "2i", 0.2239, 0.6265, 0.6246], ["H", "2i", 0.2412, 0.5767, 0.0257], ["H", "2i", 0.2535, 0.9246, 0.3818], ["H", "2i", 0.3507, 0.1229, 0.5126], ["H", "2i", 0.3919, 0.0514, 0.0689], ["H", "2i", 0.395, 0.5915, 0.2308], ["H", "2i", 0.4074, 0.3698, 0.5553], ["H", "2i", 0.4208, 0.8604, 0.2541], ["H", "2i", 0.4356, 0.6923, 0.8239], ["O", "2i", 0.4188, 0.8393, 0.6056], ["N", "2i", 0.2279, 0.1021, 0.5857]], "relaxed_in": "r²SCAN+rVV10", "starting_structure": "a measured one from the Crystallography Open Database"}, "values": {"electron_mass_mₑ": 3.5, "electron_masses_by_direction_mₑ": {"at 10° from [11−1]": 2.1, "at 26° from the normal to the bc plane": 3.3, "at 4° from [011]": 11}, "electron_density_of_states_mass_mₑ": 3.6, "effective_density_of_conduction_states_at_300_K_per_cm3": 1.7e+20, "conduction_bottom_at": "zone-boundary point k = (0, 0.5, 0.5)", "distance_to_the_next_conduction_band_eV": 0.14, "hole_mass_mₑ": 5.2, "hole_masses_by_direction_mₑ": {"at 19° from the normal to the ac plane": 2.0, "at 15° from a": 14, "normal to the ab plane": "over 50"}, "hole_density_of_states_mass_mₑ": 6.5, "effective_density_of_valence_states_at_300_K_per_cm3": 4.1e+20, "valence_top_at": "zone-boundary point k = (0, 0.5, 0.5)", "distance_to_the_next_valence_band_eV": 0.29}, "ground_state": {"method": "r²SCAN+rVV10", "program": "dft", "energy_above_hull_meV_per_atom": 157, "magnetic_order": "none"}, "notes_on_the_results": {"notes": ["Holes, whose edge lies at the zone-boundary point k = (0, 0.5, 0.5): 1.99 mₑ at 19° from the normal to the ac plane, 13.6 at 15° from a and 260 normal to the ab plane, with a harmonic mean of 5.17. Their density-of-states mass, with all bands and valleys, is 6.48 mₑ. At the edge's own wavevector, the next band lies 0.49 eV lower. Among the states within 0.1 eV of the edge, that vertical distance falls to about 0.29 eV.", "The remaining notes are on the crystal's structure and ground state.", "Its volume ends 7% smaller than in the measured structure from which it began. The calculation leaves out thermal and zero-point expansion."], "on_the_method": {"known_error": "We have no test on crystals of molecules or on bands as narrow as its electrons' and holes', whose masses depend strongly on the functional, and whose real carriers often hop as small polarons."}}, "run_times": {"this_property": ["r²SCAN+rVV10 single point with band energies, 5 runs (54 atoms, 24 k-points): from 14 s (bands at 7 k-points) to 59 s (bands at 320 k-points) on 16 vCPUs, summing to 2.6 min.", "BoltzTraP2, band interpolation and Boltzmann transport (54 atoms, 4 bands, 320 irreducible k-points): 3 s on 4 vCPUs (Intel Xeon).", "Together these used 42 vCPU-minutes."]}}